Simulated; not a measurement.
{"property": "charge levels of a point defect", "host": "SiGe, ordered as zinc blende (the real alloy is random)", "formula": "SiGe", "space_group": "F-43m", "defect": "an interstitial O", "symbol": "O_i", "method": "The defects' values and the gaps are calculated by DFT, and not measured. The main ones are the hybrid HSE06's, with r²SCAN's beside them where those were obtained. The program is the DFT code, a plane-wave PAW code, at 420 eV, with one mean-value k-point in each supercell. In every functional the cell is held at r²SCAN's lattice, and the host's sites and the distances between them are r²SCAN's. At each charge r²SCAN relaxed many starts in the small cell (sites, bonds made or broken, spins and random moves), and the best of those in the main cell. HSE06 then relaxed the best few at the charges that might be stable, with further starts where a carrier might settle on one atom. In the main cell the lowest states' energies add r²SCAN's change from that k-point to a 2×2×2 mesh. Charged cells have Kumagai and Oba's correction (Phys. Rev. B 89, 195205), by our own code, with the static permittivity. Band edges are the perfect crystal's in the same functional, a hybrid's from a coarse mesh plus r²SCAN's change to a fine one, and they aren't shifted to the measured gap. As a check of the size, r²SCAN's lowest structures were relaxed again in the large cell. There is no spin–orbit coupling, dispersion term or vibrational energy. Each run's spin is collinear and fixed. Open shells with no net spin were tried only on dangling bonds in a covalent crystal, or where some moments had turned over by themselves. Holes on separate anions were mostly tried only with parallel spins, so their net spin is undecided.", "known_error": "Against 60 measured levels of pairs, most of them in Si and none a deep one in an oxide, this method's HSE06 missed by 0.09 eV on average and by at most 0.42, so close levels or spins may be in the wrong order, and 14 of the 60 came out metastable or at or beyond a band's edge. Against 18 measured binding energies HSE06 missed by 0.21 eV on average and by at most 0.74, nearly always binding too strongly. Other functionals' values weren't checked against measurements. Levels in wide-gap oxides and nitrides are probably less sure, since they move with the share of exact exchange. The large cell moved about 95% of r²SCAN's levels and bindings by 0.09 eV or less, though it tends to move a layered host's further. Searching 61 defects again, with three times the random moves, found a lower state in HSE06 for 5 of them, by 0.2 to 0.5 eV, and at 7 of 183 stable charges.", "definitions": "Each charge has the lowest sites, shape and spin that were found for it, so a level may join states on unlike sites. Levels are thermodynamic. Stable charges, structures and unlabelled values are HSE06's. A level at or just beyond an edge is of a localised state, and may lie inside the real gap, above all where HSE06's is too narrow. Another functional's values are for the same charges, from its own valence band, and may lie outside its own gap. They're left out where no such state was obtained in it, or its lowest isn't counted. A state isn't counted if a carrier has over 30% of its weight spread on the far half of the atoms, so shallow, hydrogen-like levels are missing, and such a donor or acceptor shows as charged across the gap. Nor is one in which the host breaks down at an extreme charge, by joining its anions with more holes than the parts bring or by further atoms leaving their sites, though most that have a milder charge's shape do count, as do most pairs with v_O at +2. Such states weren't searched in full. A state's energy is its cell's less the perfect cell's, with its electrons exchanged at the valence band's top and no reservoir for its atoms. Its nearest atoms are in Å from its middle. An atom's moment is the spin in its share of the cell, which can be a neighbour's dangling bond's. A small v is a vacancy.", "notes_with_values_in_HSE06_unless_they_name_another_method": [], "band_gap_eV": {"HSE06": 1.1, "r2SCAN": 0.77}, "stable_charges_in_HSE06": [0], "charge_transition_levels": [], "states": [{"method": "HSE06, with r²SCAN's change to the finer mesh in its energy", "charge": 0, "stable_for_fermi_levels_eV": [0.0, 1.1], "net_spin_μB": 0, "structure": "One O lies between the sites, with 1 Si at 1.60 Å and 1 Ge at 1.77 Å. Of the host's other atoms, these have drawn apart: Ge–Si from 2.40 to 3.27 Å.", "energy_eV": {"HSE06": -566.532}, "of_which_Kumagai_Oba_correction_eV": 0, "nearest_atoms": ["O 0.00 0.00 0.00", "Si 1.22 0.74 0.72", "Ge -0.63 -1.16 -1.19", "Ge -0.26 2.05 2.02", "Si -1.83 -2.39 0.45", "Si -1.82 0.48 -2.42", "Ge 2.52 -0.85 1.93", "Ge 2.51 1.95 -0.88"]}], "search": {"charges_tried": [-2, -1, 0, 1, 2], "r2SCAN_relaxations_in_the_small_cell": 307, "r2SCAN_relaxations_in_the_main_cell": 12, "HSE06_relaxations": 1}, "host_crystal": {"lattice": "relaxed in r²SCAN", "primitive_cell_Å": ["2.7725 -2.7725 0.0000", "-2.7725 0.0000 -2.7724", "2.7725 2.7725 0.0000"], "atoms_Å": ["Ge 2.7725 2.7725 0.0000", "Si 1.3863 -1.3863 -1.3862"], "static_permittivity_in_r2SCAN_xx_yy_zz": [13.0, 13.0, 13.0], "supercells": {"small": {"atoms": 64, "nearest_image_Å": 11.1}, "main": {"atoms": 216, "nearest_image_Å": 16.6, "matrix": [[3, 6, 3], [3, 0, 3], [3, 0, -3]], "k_point": [0.23, -0.23, -0.25]}, "large": {"atoms": 512, "nearest_image_Å": 22.2}}}, "run_times": ["search of many r²SCAN relaxations, four at a time, in the small cell, 5 runs (65 atoms): 404 to 2,127 s each on 16 vCPUs (AMD EPYC).", "r²SCAN relaxation, in the main cell, 13 runs: 5 to 10 s each on one H100.", "HSE06 band edges, in the primitive cell (2 atoms): 12 s on 32 vCPUs (AMD EPYC).", "r²SCAN band edges, in the primitive cell, 2 runs (2 atoms): 7 to 19 s each on 32 vCPUs (AMD EPYC).", "HSE06 relaxation, in the main cell, 2 runs: 10 to 12 s each on one H100.", "r²SCAN single point, in the main cell on 2×2×2 k-points, 5 runs: 7 to 13 s each on one H100.", "r²SCAN single point, in the main cell on 2×2×2 k-points: 332 s on 16 vCPUs (AMD EPYC).", "r²SCAN single point, in the main cell: 4 s on one H100.", "r²SCAN relaxation, in the large cell, 2 runs: 13 to 20 s each on one H100."]}